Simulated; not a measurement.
{"formula": "GaNbO4", "space_group": "C2/m", "property": "point defect", "of": {"defect": "Ti on Nb's site"}, "method": {"name": "r²SCAN supercell at one k-point, searched from several starting structures in PBEsol, relaxed in VASP, given its energies by single points in our DFT code, corrected for its size, and set against HSE06's band edges", "program": "VASP 6.6.1 for the supercells' structures, with our DFT code for their energies, our DFT code for the band edges and the permittivity, and pydefect 0.10.1 for the correction", "known_error": "Twenty-four acceptors' levels were 0.26 eV from measured ones on average, and mostly too deep; formation energies were 0.5 eV off for Schottky and Frenkel pairs, nearly all in halides, and a like calculation of neutral oxygen vacancies was 0.8 eV off. All those tests but the oxygen vacancies' had VASP's energies for the supercells, and not our DFT code's. The cells weren't relaxed again in our DFT code, which would usually change the energies only slightly. A capture's relaxation and emission peak are more sensitive to that."}, "notes": ["Charges from +3 to −1 were calculated, in a supercell of 72 atoms whose images lie 9.5 Å apart. There, at one mean-value k-point, away from Γ, VASP relaxed 14 defect structures with PBEsol, and then, with r²SCAN, the best at each charge that the defect held. A relaxation stops, often at its first step in the second functional, once it is predicted to gain under 4 meV more in the first or 8 meV in the second, and that gain is counted. One that runs out of steps may have up to 50 meV left. The size correction (after Kumagai and Oba) uses a static permittivity of 11.7 to 18.9 by axis.", "Where Ti has a partly filled d or f shell, its levels are less sure, since r²SCAN misplaces such a shell.", "Its structure at a charge of +1 isn't described here, and may differ by bonds that are broken or made. Only the nearest neighbours are listed, so longer bonds may be left out. In such a compound of Nb, HSE06's gap may be too wide as well as too narrow, and the levels' depths err with it. The edges' error also passes into the formation energies of charged states, and of those with a shallow or localised carrier.", "The remaining notes are on the crystal's structure and ground state.", "In a wide-gap oxide of Ti, V, Nb, Ta, Mo or W, the gap in r²SCAN is typically 0 to 15% below the measured edge of absorption, by our tests."], "caution": "Some of these results are doubtful; see the notes after them.", "structure": {"cell": {"a": 12.491, "b": 3.795, "c": 6.622, "beta": 107.9}, "sites": [["Ga", "4i", 0.1976, 0, 0.316], ["Nb", "4i", 0.1035, 0, 0.7323], ["O", "4i", 0.0543, 0, 0.3649], ["O", "4i", 0.1379, 0, 0.0162], ["O", "4i", 0.259, 0, 0.6454], ["O", "4i", 0.3621, 0, 0.2979]], "relaxed_in": "r²SCAN", "starting_structure": "a measured one from the Crystallography Open Database"}, "values": {"host_band_gap_eV": 5.12, "stable_charges": null, "transition_levels": [{"charges": "+2/+1", "above_valence_band_eV": null, "below_conduction_band_eV": null}, {"charges": "+1/0", "above_valence_band_eV": null, "below_conduction_band_eV": null}, {"charges": "0/-1", "above_valence_band_eV": 1.25, "below_conduction_band_eV": 3.87}], "formation_energy_with_fermi_level_at_valence_band_top_eV": {"+2": null, "+1": null, "0": 2.03, "-1": 3.28}, "formation_energy_with_fermi_level_in_mid_gap_eV": 0.72, "growth_for_these_energies": {"favours_the_defect": "most", "chemical_potentials_from_elements_at_0_K_eV": {"Ti": -7.78, "Nb": -7.43}, "in_equilibrium_with": ["O₂ gas at 1000 K and 1 bar", "solid Ga₂O₃ from the Materials Project", "solid TiO₂ from the Materials Project"]}, "unpaired_electrons": {"+2": null, "+1": 0, "0": 1, "-1": 0}, "capture_of_a_carrier": {"charge_before": 0, "captures": "electron", "zero_phonon_line_eV": 3.87, "relaxation_energy_eV": 1.31, "mean_phonon_energy_meV": 61, "huang_rhys_factor": 21.5, "classical_barrier_to_nonradiative_capture_eV": 1.26, "emission_peak_if_radiative_eV": 2.57, "emission_width_at_300_K_eV": 0.73}}, "ground_state": {"method": "r²SCAN", "program": "our DFT code", "energy_above_hull_meV_per_atom": 0, "magnetic_order": "none"}, "notes_on_the_results": {"notes": ["Aligned by the mean electrostatic potential, HSE06's valence-band top lies 0.73 eV below r²SCAN's, and its conduction-band bottom 0.39 eV above r²SCAN's, whose gap is 4.00 eV with the supercell's settings. Unless it is said below, a deep level stays put while those edges move, so its depth changes by that edge's shift.", "The formation energies and levels are from single points in our DFT code with r²SCAN, at the same k-point, on the structures that VASP relaxed: the perfect cell's and the defect's at charges of +3, +2, +1, 0 and −1. The elements' energies are our DFT code's too, as the chemical potentials are. The structures, the spins, the orbitals that decide which states count and the relaxation that follows a capture are VASP's. So are r²SCAN's own gap and band edges above, and the energy by which the perfect crystal traps a carrier, which therefore compares only roughly with the energies here.", "At a charge of −1, it has 5 O at 1.74 to 2.20 Å, where Nb had 5 O at 1.80 to 2.19 Å. At a charge of 0, with one unpaired electron and 65% of the atoms' spin on one O, it has 6 O at 1.82 to 2.15 Å, where Nb had 5 O at 1.80 to 2.19 Å. At a charge of +2, with one unpaired electron and 90% of the atoms' spin on two O, it has 6 O at 1.87 to 2.10 Å, where Nb had 5 O at 1.80 to 2.19 Å, and lies 0.5 Å off the site, and one O atom has moved 1.3 Å off its site.", "At a charge of 0 the defect can capture an electron from the conduction-band bottom, which frees 3.87 eV. The atoms then move, by 1.9 amu^½ Å in mass-weighted distance, and give 1.31 eV to phonons, so the emission peaks at 2.57 eV. Of that relaxation, 0.37 eV is the correction for the cell's size, mostly for the ions' polarisation beyond it. The motion and its forces are only those within the cell. By the forces that set off that motion, the phonons' mean energy is 61 meV, and so the Huang–Rhys factor is 21. That makes the band 0.66 eV wide at half its height in the cold, and 0.73 eV at 300 K. The two states' parabolas cross 1.3 eV up, which is the classical barrier to capture without light. Any error in HSE06's gap passes into these energies. Stiff modes rule the phonons' mean energy, so the Huang–Rhys factor is a lower bound. The electron is taken from its band's edge, though by this method it first traps itself in this crystal, by 0.35 eV, which would lower the zero-phonon line by as much. In our tests in GaN, this method's emission peaks were 0.15 to 0.9 eV too low.", "The closed shell at a charge of +1 came out unstable beside a stable open one, from whose structure it wasn't started. So a lower form or spin of it may have been missed, and its energy and levels aren't settled.", "These numbers aren't settled, and are only for information. With the Fermi level at the valence-band top, the formation energy came out at 1.20 eV at a charge of +1.", "O₂ is taken as no richer than at 1000 K and 1 bar, and all else is at 0 K. With the Fermi level near enough to the valence-band top, or less than 1.84 eV below the conduction-band bottom, its energy is below zero, so it would form until it had pushed the Fermi level back.", "With two or more holes, this defect may have a lower structure than the search found, since two O atoms can then bond, and not every pair was tried. So the values that this is likeliest to change aren't given, and the others are for the structures that were found.", "The remaining notes are on the crystal's structure and ground state.", "The crystal's relaxation began in space group C2 with 12 atoms in the primitive cell, and ended within 0.03 Å of the higher symmetry of space group C2/m."]}, "run_times": {"this_property": ["Our DFT code, r²SCAN single point, 7 runs: from 6 s (12 atoms, 72 k-points) to 50 s (72 atoms, 1 k-point, spin-polarised, charged cell) on 4 vCPUs, summing to 3.3 min.", "Our DFT code, HSE06 single point with band energies (12 atoms, 36 k-points, bands at 6 k-points): 44 s on 16 vCPUs (AMD EPYC).", "Our DFT code, r²SCAN single point with band energies (12 atoms, 135 k-points, bands at 4 k-points): 9 s on 4 vCPUs (AMD EPYC).", "Our DFT code, r²SCAN DFPT Γ-point phonons, permittivity and Born charges with their ground state (12 atoms, 72 k-points, further k-points of its own for the field's response): 23 s on 16 vCPUs (AMD EPYC).", "pydefect, finite-size charge corrections, 17 runs: 2 to 3 s each on 4 vCPUs (AMD EPYC), summing to 39 s.", "Its runs, timed or not, include those on the perfect crystal, and any on an element, but not those behind its hull of competing phases."]}}